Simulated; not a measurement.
{"material": "amorphous La₇₀Ta₃₀ oxide", "nominal_atomic_percent": {"La": 25.0, "O": 64.29, "Ta": 10.71}, "how_its_cells_were_made": "The learned potential PET-MAD-S 1.6 cooled 6 melts of about 101 atoms (starting temperature 4300 to 4500 K) at 95 to 99 K/ps, with its pressure corrected to DFT's, to 45% of their starting temperature, and then to 300 K in a few ps. VASP, in r²SCAN+rVV10 without spin, then relaxed each glass's atoms and volume at 0 K. Springs kept the hot anions from pairing. So fast a quench leaves more disorder than a real glass has, and the composition may really crystallise or unmix.", "cell": "Number 5 of 6. One cell's values scatter about the glass's.", "atoms_in_the_cell": {"La": 25, "O": 65, "Ta": 11}, "structure": {"method": "A learned potential's quench, last relaxed in r²SCAN+rVV10 by our DFT code.", "cubic_cell_side_angstrom": 11.5, "positions_angstrom": {"La": [[10.8, 0.36, 1.33], [10.3, 8.23, 0.46], [9.74, 4.27, 0.37], [7.49, 5.98, 9.07], [4.0, 4.97, 3.98], [3.66, 11.23, 6.4], [10.37, 8.13, 7.48], [8.55, 9.5, 3.82], [4.42, 3.38, 7.19], [6.97, 2.07, 10.16], [4.85, 8.67, 9.41], [7.12, 10.54, 0.63], [7.63, 5.25, 5.16], [4.96, 8.87, 3.55], [1.22, 9.94, 9.8], [1.04, 9.22, 3.62], [1.22, 5.93, 9.44], [2.27, 3.51, 1.0], [7.27, 0.61, 6.42], [0.93, 2.21, 9.23], [0.88, 4.68, 5.64], [1.75, 1.74, 4.03], [10.93, 0.06, 6.11], [3.04, 11.07, 1.1], [6.62, 6.72, 0.98]], "O": [[4.23, 6.81, 2.14], [6.66, 1.4, 2.14], [9.05, 0.83, 4.57], [5.88, 10.08, 7.25], [1.59, 0.34, 5.99], [10.49, 8.34, 2.92], [8.02, 0.49, 8.64], [5.29, 0.26, 10.81], [4.71, 2.69, 3.02], [0.61, 9.97, 0.64], [0.66, 6.7, 4.27], [10.81, 10.41, 8.28], [1.03, 7.11, 1.3], [5.87, 7.35, 7.74], [6.32, 5.16, 2.94], [2.92, 5.76, 11.33], [5.91, 4.09, 9.23], [2.92, 6.23, 5.72], [6.99, 8.54, 2.34], [3.21, 9.0, 5.37], [8.82, 3.63, 9.41], [8.63, 6.28, 11.06], [9.23, 7.22, 4.91], [5.01, 4.15, 0.73], [10.26, 2.56, 2.4], [9.81, 5.98, 1.91], [2.63, 8.05, 8.23], [2.78, 3.39, 5.56], [2.36, 0.52, 10.55], [3.53, 0.11, 3.75], [8.24, 8.0, 8.12], [3.05, 8.68, 11.08], [5.28, 1.38, 5.38], [10.07, 4.69, 4.39], [5.45, 1.43, 8.28], [7.54, 3.6, 0.65], [0.48, 3.96, 10.9], [1.93, 4.09, 3.09], [9.17, 10.28, 1.7], [3.23, 4.79, 8.86], [8.52, 9.86, 6.23], [5.16, 10.79, 2.07], [8.8, 0.96, 11.12], [9.04, 5.33, 7.3], [3.55, 10.63, 8.74], [8.56, 2.93, 6.24], [1.69, 1.39, 1.68], [0.67, 6.57, 7.17], [0.08, 11.25, 3.65], [11.48, 4.07, 7.92], [5.57, 4.66, 5.69], [3.83, 2.71, 10.44], [11.46, 7.84, 9.79], [5.42, 6.33, 10.43], [0.6, 8.99, 6.03], [6.42, 10.85, 4.34], [11.28, 0.52, 10.37], [10.36, 1.65, 8.06], [11.19, 2.45, 5.22], [6.63, 7.93, 5.11], [7.79, 3.27, 3.62], [2.91, 8.99, 2.25], [6.36, 8.7, 11.1], [9.22, 9.86, 10.44], [2.86, 1.67, 8.06]], "Ta": [[2.79, 7.43, 0.99], [6.39, 3.39, 2.15], [5.36, 0.74, 3.49], [9.57, 2.61, 4.14], [9.64, 3.52, 7.73], [2.14, 7.76, 6.47], [6.97, 8.64, 6.81], [3.98, 0.87, 9.52], [9.6, 11.44, 9.57], [10.42, 6.52, 3.63], [4.46, 4.67, 10.36]]}}, "density": {"method": "The volume that VASP's r²SCAN+rVV10 gave after the learned potential's quench.", "known_error": "It was 4% from the measured density (root mean square) in 45 oxide glasses and dense films.", "g_per_cm3": 7.1}, "thermal_conductivity": {"method": "Calculated by the harmonic theory of Allen and Feldman, in r²SCAN+rVV10 without spin, by our plane-wave PAW DFT code. That relaxed the cell's atoms again at its volume, to 0.003 eV/Å, and found its force constants by perturbation theory, at 500 eV and Γ. They were interpolated to 4×4×4 wavevectors, with the long-ranged forces of the Born charges. A mode's diffusivity sums its couplings to the others by the heat flux, and we gave that sum's delta function a Gaussian's standard deviation of 0.88 meV, which is four spacings of the lower half of the modes. The modes have Bose–Einstein statistics, and the structure is frozen at every temperature. Anharmonicity, the long free paths of sound waves, any electrons' heat and a film's interfaces are left out.", "known_error": "It usually reads low, and it failed its check on films. For about 55 bulk oxide glasses at room temperature, it gave a median 0.8 of the measured value, and 0.65 to 1.1 for eight in ten. About a quarter of those were measured as diffusivities, which we multiplied by our own heat capacities. For 19 oxide and nitride films the median was 0.8 too, but that range was 0.5 to 1.6, and it predicted the changes between one laboratory's films no better than assuming none. In–Zn and In–Ga–Zn oxides read 0.45 to 0.75, and no oxide of Hf or Zr could be checked. Other temperatures are nearly unchecked, and the cold values can be much lower still, as Si₃N₄'s was at 100 K.", "cautions": ["Some of these results are doubtful; see the notes after them."], "at_300_k_w_per_m_k": 0.758, "along_x_y_and_z_at_300_k_w_per_m_k": [0.767, 0.74, 0.767], "by_temperature_w_per_m_k": {"100 K": 0.428, "150 K": 0.56, "200 K": 0.652, "250 K": 0.715, "300 K": 0.758, "400 K": 0.81, "500 K": 0.839, "600 K": 0.855}, "notes_on_the_results": {"cautions": ["In this cell, some interpolated modes away from Γ are imaginary, and are left out.", "In this cell, halving or doubling the Gaussian changes the value at 100 K by 13%."]}}, "dielectric_response": {"method": "Perturbation theory in r²SCAN+rVV10 by our DFT code, on a shifted 2×2×2 mesh, with the ions' part from the harmonic modes at Γ. One soft mode can dominate that part in a cell.", "known_error": "These weren't themselves checked against measurements. In 356 oxide cells both constants were a median 2% above those of a method in VASP, whose static constant erred by about 25% against measured oxides. That one was 1.6 to 1.8 times too high for five of nine films with much La or Zr, and only 0.4 to 0.6 of the four highest measured constants, those of Nb₂O₅, SrTa₂O₆, LaLuO₃ and a bismuth borate.", "electronic_dielectric_constant": 4.33, "static_dielectric_constant": 27.9, "mean_born_charges_e": {"La": 4.21, "O": -2.56, "Ta": 5.54}}, "run_times": ["r²SCAN+rVV10 relaxation, perturbation theory with a field and Allen–Feldman sums in our DFT code (101 atoms): 837 s on 16 vCPUs (AMD EPYC)."]}